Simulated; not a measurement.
{"formula": "GaTh5Se4", "space_group": "I4/m", "property": "relaxed structure and formation energy", "method": {"name": "r²SCAN+rVV10", "program": "our DFT code"}, "notes": ["A learned potential took the relaxation's first steps, and DFT finished it. No distortion of lower symmetry was looked for, except any that an order of spins or orbitals brings, so the crystal may be unstable against one.", "The values with spin–orbit coupling rest on a further run, with no atom moved. All the others leave it out. In our tests on ThN and ThTe, the coupling raised the formation energy by 0.01 eV per atom in our DFT code, but by 0.06 and 0.03 in VASP.", "The hull is built from a list of measured and predicted phases of these elements, in the same method. Most of those were relaxed by a learned potential and then loosely by DFT, which in a few left the potential's cell as it was.", "In our tests the cohesive energies of Th to Cm missed by up to 1 eV per atom.", "The states at the Fermi level are averaged over about 0.1 eV.", "A label such as Th1 counts that element's sites, in the structure's order.", "The formation energy is relative to α-Ga, fcc Th and trigonal Se.", "Our list of phases has no other structure of this formula, so none was compared.", "Thorium has no stable isotope, so this crystal is radioactive."], "structure": {"cell": {"a": 9.452, "c": 5.95}, "sites": [["Ga", "2a", 0, 0, 0], ["Th", "2b", 0, 0, 0.5], ["Th", "8h", 0.1021, 0.2947, 0], ["Se", "8h", 0.1973, 0.599, 0]], "relaxed_in": "r²SCAN+rVV10", "before_relaxation": {"source": "a calculated one from the Alexandria database", "space_group": "I4/m", "cell": {"a": 9.493, "c": 5.967}, "sites": [["Ga", "2a", 0, 0, 0], ["Th", "2b", 0, 0, 0.5], ["Th", "8h", 0.101, 0.2973, 0], ["Se", "8h", 0.1992, 0.6005, 0]]}}, "values": {"formation_energy_eV_per_atom": -1.533, "energy_above_hull_meV_per_atom": 5, "cohesive_energy_eV_per_atom": 6.09, "band_gap_eV": 0.0, "states_at_fermi_level_per_eV_per_atom": 0.59, "unenhanced_sommerfeld_coefficient_mJ_per_K2_per_mol_of_atoms": 1.39, "density_g_per_cm3": 9.66, "volume_Å3_per_atom": 26.58, "magnetic_order": "none", "formation_energy_with_spin_orbit_eV_per_atom": -1.524, "band_gap_with_spin_orbit_eV": 0.0, "states_at_fermi_level_with_spin_orbit_per_eV_per_atom": 0.58, "dimensions_of_bonding": 3, "is_polar": false, "nearest_neighbours_Å": {"Ga–Th": 2.95, "Th–Se": 2.97}, "neighbours": {"Ga": "6 Th (4 at 2.95 and 2 at 2.97 Å) [octahedron]", "Th1": "2 Ga at 2.97 Å and 4 Se at 3.01 Å", "Th2": "1 Ga at 2.95 Å and 5 Se at 2.97 to 3.01 Å", "Se": "6 Th at 2.97 to 3.01 Å"}, "lowest_mixture_of_other_formulas": [{"formula": "GaTh4Se3", "space_group": "Pm-3m", "share_of_atoms": 0.8, "formation_energy_eV_per_atom": -1.485, "structure_is_from": "Alexandria"}, {"formula": "ThSe", "space_group": "P4/nmm", "share_of_atoms": 0.2, "formation_energy_eV_per_atom": -1.748, "structure_is_from": "our own calculations"}], "energy_above_that_mixture_meV_per_atom": 5}, "notes_on_the_results": {"notes": ["Through its 4 Se, Th1 shares edges with 4 Th, and corners with 12 Th (Th–Se–Th 89 to 179°). Through its 5 Se, Th2 shares edges with 8 Th, and corners with 9 Th (Th–Se–Th 89 to 179°). That count leaves out Ga.", "The relaxed crystal is itself among the listed phases, one from Alexandria.", "No lower state came from starting with parallel or opposed spins."], "on_the_method": {"known_error": "On compounds with a large volume per atom in our tests, it missed measured formation enthalpies by 0.06 eV per atom and volumes by 1.7% on average. Its competing phases and elements may have used any of our builds. Put on one zero, their energies agreed within 0.13 meV per atom in nine of ten, but about one magnetic run in fifty ended in another state."}}, "run_times": {"relaxation_and_ground_state": ["The learned potential PET-MAD, first guess at the structure, which DFT may not use (10 atoms): 12 s on 4 vCPUs (AMD EPYC).", "Our DFT code, r²SCAN+rVV10 single point, 10 runs: from 16 s (10 atoms, 160 k-points, light settings) to 75 s (10 atoms, 160 k-points, spin-polarised, light settings) on 4 vCPUs, summing to 6.0 min.", "Our DFT code, r²SCAN+rVV10 single point, 3 runs (spin-polarised, light settings): from 15 s (20 atoms, 80 k-points) to 30 s (20 atoms, 96 k-points) on 16 vCPUs, summing to 72 s.", "Our DFT code, r²SCAN+rVV10 relaxation (10 atoms, 160 k-points, 5 steps): 33 s on 4 vCPUs (AMD EPYC).", "Our DFT code, r²SCAN+rVV10 single point with band energies (10 atoms, 180 k-points, bands at 112 k-points): 84 s on 4 vCPUs (AMD EPYC 7R43).", "Our DFT code, r²SCAN+rVV10 single point with density of states (10 atoms, 81 k-points, 648-point k-mesh for the density of states): 14 s on 4 vCPUs (AMD EPYC 9R45).", "Our DFT code, r²SCAN+rVV10+SOC single point with density of states (10 atoms, 81 k-points, 648-point k-mesh for the density of states): 5 s on one H100 GPU.", "Together these used 53 vCPU-minutes and 5 s of an H100."]}}